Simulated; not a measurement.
{"material": "amorphous Zr₄₅Sc₂₉Ta₁₉Mg₇ oxide", "nominal_atomic_percent": {"Mg": 2.43, "O": 65.28, "Sc": 10.07, "Ta": 6.6, "Zr": 15.62}, "how_its_cells_were_made": "The learned potential PET-MAD-S 1.6 cooled 6 melts of about 100 atoms (starting temperature 3900 to 4300 K) at 86 to 95 K/ps, with its pressure corrected to DFT's, to 45% of their starting temperature, and then to 300 K in a few ps. VASP, in r²SCAN+rVV10 without spin, then relaxed each glass's atoms and volume at 0 K. Springs kept the hot anions from pairing. So fast a quench leaves more disorder than a real glass has, and the composition may really crystallise or unmix.", "cell": "Number 6 of 6. One cell's values scatter about the glass's.", "atoms_in_the_cell": {"Mg": 3, "O": 65, "Sc": 10, "Ta": 6, "Zr": 16}, "structure": {"method": "A learned potential's quench, last relaxed in r²SCAN+rVV10 by our DFT code.", "cubic_cell_side_angstrom": 10.662, "positions_angstrom": {"Mg": [[4.99, 0.72, 1.85], [6.88, 9.95, 3.11], [3.91, 3.28, 7.07]], "O": [[5.94, 1.0, 3.58], [8.93, 8.84, 6.99], [5.13, 6.5, 2.34], [2.81, 4.91, 6.95], [9.4, 7.81, 0.02], [7.59, 6.76, 5.03], [0.36, 10.15, 0.58], [3.81, 10.15, 4.91], [6.73, 1.58, 8.6], [6.92, 4.43, 5.14], [2.44, 7.65, 7.55], [0.42, 4.11, 8.39], [7.14, 3.01, 1.69], [7.46, 5.47, 2.77], [7.19, 7.63, 8.69], [3.62, 2.6, 8.94], [7.88, 5.17, 8.06], [6.94, 1.94, 5.78], [7.16, 9.63, 5.09], [3.55, 2.39, 2.22], [10.0, 6.61, 8.28], [9.64, 3.83, 6.21], [7.0, 6.27, 0.39], [8.81, 3.0, 8.88], [5.52, 4.26, 7.69], [8.94, 3.26, 3.85], [6.64, 3.98, 10.16], [5.16, 7.54, 4.91], [8.42, 10.06, 9.72], [3.51, 2.48, 5.02], [5.16, 1.68, 0.12], [1.06, 10.09, 6.97], [5.0, 9.38, 2.27], [5.09, 6.99, 7.52], [0.38, 2.64, 2.35], [2.47, 5.07, 2.5], [1.3, 2.35, 6.49], [1.24, 0.68, 4.35], [9.61, 1.17, 5.93], [0.4, 1.3, 9.2], [10.63, 8.69, 4.97], [4.65, 7.02, 10.2], [1.39, 6.17, 0.45], [5.22, 9.65, 9.97], [8.92, 10.59, 3.24], [9.23, 1.4, 0.68], [2.53, 8.72, 10.16], [2.3, 7.91, 2.23], [10.1, 5.72, 3.03], [10.24, 8.14, 2.25], [3.24, 10.31, 8.18], [4.41, 1.37, 6.89], [9.62, 5.04, 0.35], [1.41, 3.91, 4.4], [0.1, 6.22, 5.63], [7.05, 0.19, 1.15], [4.25, 5.17, 4.77], [2.42, 7.54, 4.88], [5.6, 9.65, 7.32], [2.55, 0.93, 0.11], [1.61, 3.41, 0.24], [0.22, 8.75, 8.92], [4.34, 4.48, 0.59], [5.41, 4.02, 3.1], [7.6, 8.42, 1.94]], "Sc": [[0.56, 1.57, 0.62], [3.75, 8.6, 3.65], [5.63, 0.37, 5.63], [6.71, 8.2, 6.52], [5.87, 8.37, 0.76], [3.34, 6.31, 1.11], [10.27, 2.16, 7.65], [0.75, 7.32, 3.76], [7.19, 3.22, 7.35], [1.0, 4.47, 6.42]], "Ta": [[3.39, 3.66, 3.64], [6.2, 4.64, 1.25], [5.98, 5.92, 4.1], [8.86, 8.49, 8.91], [9.56, 4.9, 9.06], [3.38, 2.67, 0.1]], "Zr": [[7.0, 2.72, 3.89], [1.49, 10.33, 9.15], [8.99, 10.05, 1.22], [0.92, 8.13, 0.56], [4.1, 8.46, 8.75], [2.47, 0.61, 5.96], [8.75, 6.74, 1.65], [6.14, 5.73, 8.94], [4.94, 0.76, 8.81], [0.12, 2.28, 4.44], [3.58, 6.55, 6.19], [0.66, 4.53, 1.72], [8.96, 5.15, 4.83], [9.2, 10.07, 5.17], [0.53, 8.0, 6.89], [7.44, 1.91, 10.57]]}}, "density": {"method": "The volume that VASP's r²SCAN+rVV10 gave after the learned potential's quench.", "known_error": "It was 4% from the measured density (root mean square) in 45 oxide glasses and dense films.", "g_per_cm3": 5.63}, "thermal_conductivity": {"method": "Calculated by the harmonic theory of Allen and Feldman, in r²SCAN+rVV10 without spin, by our plane-wave PAW DFT code. That relaxed the cell's atoms again at its volume, to 0.003 eV/Å, and found its force constants by perturbation theory, at 500 eV and Γ. They were interpolated to 4×4×4 wavevectors, with the long-ranged forces of the Born charges. A mode's diffusivity sums its couplings to the others by the heat flux, and we gave that sum's delta function a Gaussian's standard deviation of 1.2 meV, which is four spacings of the lower half of the modes. The modes have Bose–Einstein statistics, and the structure is frozen at every temperature. Anharmonicity, the long free paths of sound waves, any electrons' heat and a film's interfaces are left out.", "known_error": "It usually reads low, and it failed its check on films. For about 55 bulk oxide glasses at room temperature, it gave a median 0.8 of the measured value, and 0.65 to 1.1 for eight in ten. About a quarter of those were measured as diffusivities, which we multiplied by our own heat capacities. For 19 oxide and nitride films the median was 0.8 too, but that range was 0.5 to 1.6, and it predicted the changes between one laboratory's films no better than assuming none. In–Zn and In–Ga–Zn oxides read 0.45 to 0.75, and no oxide of Hf or Zr could be checked. Other temperatures are nearly unchecked, and the cold values can be much lower still, as Si₃N₄'s was at 100 K.", "at_300_k_w_per_m_k": 0.995, "along_x_y_and_z_at_300_k_w_per_m_k": [1.02, 0.976, 0.992], "by_temperature_w_per_m_k": {"100 K": 0.453, "150 K": 0.663, "200 K": 0.815, "250 K": 0.921, "300 K": 0.995, "400 K": 1.09, "500 K": 1.14, "600 K": 1.17}}, "dielectric_response": {"method": "Perturbation theory in r²SCAN+rVV10 by our DFT code, on a shifted 2×2×2 mesh, with the ions' part from the harmonic modes at Γ. One soft mode can dominate that part in a cell.", "known_error": "These weren't themselves checked against measurements. In 356 oxide cells both constants were a median 2% above those of a method in VASP, whose static constant erred by about 25% against measured oxides. That one was 1.6 to 1.8 times too high for five of nine films with much La or Zr, and only 0.4 to 0.6 of the four highest measured constants, those of Nb₂O₅, SrTa₂O₆, LaLuO₃ and a bismuth borate.", "electronic_dielectric_constant": 4.53, "static_dielectric_constant": 22.2, "mean_born_charges_e": {"Mg": 2.3, "O": -2.49, "Sc": 3.9, "Ta": 5.63, "Zr": 5.15}}, "run_times": ["r²SCAN+rVV10 relaxation, perturbation theory with a field and Allen–Feldman sums in our DFT code (100 atoms): 536 s on 16 vCPUs (AMD EPYC)."]}